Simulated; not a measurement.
{"formula": "C12H12CoN10O2", "space_group": "P2_1/c", "property": "Bader charges", "method": {"name": "r²SCAN+rVV10, with Bader's analysis of the density", "program": "our DFT code", "known_error": "In our tests on over 100 crystals, our DFT code's and VASP's mean charges of an element differed by 0.01 e in the median, and by about 0.3 e at most, in perchlorates, where our DFT code's match a calculation with all the electrons."}, "notes": ["Sites are numbered by element in the order of the structure's list, and are given only where an element's atoms differ by 0.05 e or more.", "A Bader charge is not an oxidation state: in a salt it's usually smaller, and in an alloy it also counts how the atoms share the space.", "Our own script averages the atoms' charges, and gives any maximum of the density on a bond between two like atoms of a non-metal or metalloid to those atoms.", "The remaining notes are on the crystal's structure and ground state.", "Without a U, the gap in r²SCAN+rVV10 of a compound with moments on an open d shell can be several times too narrow.", "r²SCAN+rVV10 can choose the wrong magnetic order, or give one to a crystal that really has none."], "caution": "The crystal's structure or ground state is in some doubt; see the notes after the results.", "structure": {"cell": {"a": 7.903, "b": 12.684, "c": 7.132, "beta": 98.76}, "sites": [["Co", "2a", 0, 0, 0], ["C", "4e", 0.0766, 0.22, 0.9535], ["C", "4e", 0.2208, 0.169, 0.8874], ["C", "4e", 0.3275, 0.0075, 0.8129], ["C", "4e", 0.3573, 0.2224, 0.8292], ["C", "4e", 0.4658, 0.055, 0.7478], ["C", "4e", 0.4822, 0.1641, 0.7586], ["O", "4e", 0.1446, 0.0105, 0.2729], ["N", "4e", 0.0421, 0.1778, 0.4651], ["N", "4e", 0.0484, 0.6619, 0.4908], ["N", "4e", 0.1083, 0.6742, 0.9708], ["N", "4e", 0.1627, 0.7301, 0.4436], ["N", "4e", 0.2079, 0.063, 0.8827], ["H", "4e", 0.1102, 0.0698, 0.3505], ["H", "4e", 0.1412, 0.5542, 0.8495], ["H", "4e", 0.3109, 0.5775, 0.3115], ["H", "4e", 0.3627, 0.1923, 0.3376], ["H", "4e", 0.4094, 0.7031, 0.7883], ["H", "4e", 0.4378, 0.5074, 0.8046]], "relaxed_in": "r²SCAN+rVV10", "starting_structure": "a measured one from the Crystallography Open Database"}, "values": {"mean_charges_e": {"Co": 1.39, "C": 0.34, "O": -1.27, "N": -0.63, "H": 0.28}, "charges_of_unlike_sites_e": {"C1": 1.04, "C2": 0.55, "C3": 0.54, "C4": -0.01, "C5": -0.03, "C6": -0.02, "N1": -0.77, "N2": -0.78, "N3": -0.18, "N4": -0.12, "N5": -1.32, "H1": 0.63, "H2": 0.63, "H3": 0.11, "H4": 0.08, "H5": 0.11, "H6": 0.11}, "mean_basin_volumes_Å3": {"Co": 9.3, "C": 9.8, "O": 17.5, "N": 12.7, "H": 4.9}}, "ground_state": {"method": "r²SCAN+rVV10", "program": "our DFT code", "energy_above_hull_meV_per_atom": 220, "magnetic_order": "antiferromagnetic", "kind_of_order_is_decided_in_this_method": false}, "notes_on_the_results": {"notes": ["The remaining notes are on the crystal's structure and ground state.", "The magnetic order is undecided, since the lowest states are too close to rank with confidence. The spins lie 7.1 Å or more apart and hardly couple, so they would be paramagnetic at all but the lowest temperatures."]}, "run_times": {"this_property": ["Our DFT code, r²SCAN+rVV10 single point with Bader charges (74 atoms, 60 k-points, spin-polarised): 3.1 min on 16 vCPUs (AMD EPYC)."]}}